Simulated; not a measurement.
{"formula": "TiAl3C3", "space_group": "P6_3/mmc", "property": "orbital make-up of the electronic states", "method": {"name": "r²SCAN, with Löwdin's projections of the states", "program": "our DFT code", "known_error": "In our tests on 61 crystals, our DFT code and VASP agreed within 0.05 eV on a centre and 1 point on a share nine times in ten, but another choice of orbitals often changes a share by 10 to 60% of itself, and typically moves a centre by 0.1 eV, or by 0.3 for an early metal's d and 0.7 for a metal's p."}, "notes": ["Our DFT code projects the states on free atoms' orbitals, made orthogonal by Löwdin's method, and our own script averages over energy, so counts and shares are approximate.", "A shell's centre is the mean energy of the middle 80% of its filled states, over all its element's atoms, and its marks are the means around their 10% and 90% points. Its count includes its share of the bonds, so a formally empty shell has one too.", "Energies are from the Fermi level, and states are counted down to −17 eV. A shell may have gaps between its marks, so its centre is a mean and needn't be a level. Weight in a distant band can pull a mark far out, and the centre too.", "Densities of states are of both spins, and are converged to about 5%, except beside narrow peaks and in dips. Those at the Fermi level are averaged over about 0.1 eV, so beside a steep edge they take in its tail.", "The rest of the states lies in shells that aren't named, such as most elements' outer s, or in no orbital, as between the atoms. Most metals' empty p shells aren't projected on, so their neighbours' counts and shares take in part of that weight."], "structure": {"cell": {"a": 3.294, "c": 16.275}, "sites": [["Ti", "2a", 0, 0, 0], ["Al", "2c", "1/3", "2/3", 0.25], ["Al", "4f", "1/3", "2/3", 0.6262], ["C", "2d", "1/3", "2/3", 0.75], ["C", "4f", "1/3", "2/3", 0.0837]], "relaxed_in": "r²SCAN", "starting_structure": "a calculated one from the Open Quantum Materials Database"}, "values": {"filled_shells": {"Ti 3d": {"electrons_per_atom": 2.7, "centre_eV": -3.35, "lower_mark_eV": -8.1, "upper_mark_eV": -0.3}, "Al 3p": {"electrons_per_atom": 1.6, "centre_eV": null, "lower_mark_eV": null, "upper_mark_eV": -3.2}, "C 2p": {"electrons_per_atom": 3.8, "centre_eV": -4.33, "lower_mark_eV": -7.2, "upper_mark_eV": -2.3}}, "states_at_the_fermi_level_per_eV_per_atom": 0.2, "mean_states_per_eV_per_atom_in_ranges_from_the_fermi_level": {"−1.5 to 0 eV": 0.11, "−0.3 to 0 eV": 0.18, "0 to 0.3 eV": 0.32, "0 to 1.5 eV": 0.33}, "shares_at_the_fermi_level_percent": {"Ti 3d": 73, "C 2p": 16, "Al 3p": 4, "the rest": 6}, "states_at_the_fermi_level_per_eV_per_atom_of_its_element": {"Ti 3d": 1.04, "Al 3p": 0.021, "C 2p": 0.075}}, "ground_state": {"method": "r²SCAN", "program": "our DFT code", "energy_above_hull_meV_per_atom": 58, "magnetic_order": "none"}, "notes_on_the_results": {"notes": ["Part of Al 3p lies far down, among the s bands, which pull its lower mark down to −13.5 eV, and can pull its centre too, which comes out at −7.80 eV, so neither is given as a value.", "Within 1.5 eV of the Fermi level the density of states, per eV and atom and averaged over about 0.1 eV, is highest (0.55) at the upper end of that range. Within 1.5 eV of the Fermi level it is lowest (0.031) at −1.25 eV."]}, "run_times": {"this_property": ["Our DFT code, r²SCAN single point with density of states (14 atoms, 432 k-points, 2,116-point k-mesh for the density of states): 11 s on 16 vCPUs (AMD EPYC)."]}}